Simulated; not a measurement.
{"formula": "LaAuOSe", "space_group": "P2_1", "property": "effective masses", "method": {"name": "r²SCAN+rVV10 without spin–orbit coupling or phonons, as the bare bands' conductivity masses, averaged over each edge's carriers at 300 K", "program": "The DFT code and BoltzTraP2 26.3.1", "known_error": "In our tests against HSE06 with spin–orbit coupling, r²SCAN's mean masses were 8% off for the electrons of 12 semiconductors and 13% off for the holes of nine, which were mostly too light."}, "notes": ["A carrier's mass is the harmonic mean over directions.", "The distance to the next band is the least at one k-point, among the states within 0.1 eV of the edge.", "Spin–orbit coupling on its heavy atoms can change the masses markedly.", "Coordinates of k are in the reciprocal axes of the conventional cell.", "The remaining notes are on the crystal's structure and ground state.", "In our tests on compounds of Rh, Ir, Pd, Pt or Au with oxygen or a halogen, the gap in r²SCAN+rVV10 was typically 30 to 50% narrower than HSE06's, which may itself be too wide."], "caution": "The crystal's structure or ground state is in some doubt; see the notes after the results.", "structure": {"cell": {"a": 5.847, "b": 5.878, "c": 10.209, "beta": 92.27}, "sites": [["La", "2a", 0.0077, -0.0013, 0.1185], ["La", "2a", 0.497, 0.0004, 0.8855], ["Au", "2a", 0.2092, 0.2091, 0.6435], ["Au", "2a", 0.3748, 0.5399, 0.484], ["O", "2a", 0.2487, 0.2478, -0.0022], ["O", "2a", 0.2462, 0.7508, -0.0017], ["Se", "2a", 0.0888, 0.4462, 0.308], ["Se", "2a", 0.4983, 0.5192, 0.7192]], "relaxed_in": "r²SCAN+rVV10", "starting_structure": "a calculated one from the Open Quantum Materials Database"}, "values": {"electron_mass_mₑ": 0.83, "electron_masses_by_direction_mₑ": {"along a": 0.42, "along b": 0.96, "normal to the ab plane": 5.5}, "electron_density_of_states_mass_mₑ": 1.4, "effective_density_of_conduction_states_at_300_K_per_cm3": 4.1e+19, "conduction_bottom_at": "zone-boundary point k = (0, 0, 0.5)", "distance_to_the_next_conduction_band_eV": 0.04, "hole_mass_mₑ": 1.2, "hole_masses_by_direction_mₑ": {"along b": 0.77, "along a": 0.85, "normal to the ab plane": 45}, "hole_density_of_states_mass_mₑ": 2.7, "effective_density_of_valence_states_at_300_K_per_cm3": 1.1e+20, "valence_top_at": "zone-boundary point k = (0, 0, 0.5)", "distance_to_the_next_valence_band_eV": 0.01}, "ground_state": {"method": "r²SCAN+rVV10", "program": "dft", "energy_above_hull_meV_per_atom": 92, "magnetic_order": "none"}, "notes_on_the_results": {"notes": ["The remaining notes are on the crystal's structure and ground state.", "The crystal's relaxation moved far from the starting structure.", "Another structure of this formula, one from OQMD in space group Cmme, lies 89 meV per atom below the crystal."]}, "run_times": {"this_property": ["r²SCAN+rVV10 single point with band energies, 6 runs (16 atoms, 36 k-points): from 12 s (bands at 48 k-points) to 75 s (bands at 273 k-points) on 16 vCPUs, summing to 3.8 min.", "r²SCAN+rVV10 single point with band energies (16 atoms, 36 k-points, bands at 1 k-point): 36 s on 4 vCPUs (Intel Xeon).", "BoltzTraP2, band interpolation and Boltzmann transport (16 atoms, 5 bands, 816 irreducible k-points): 27 s on 4 vCPUs (AMD EPYC).", "Together these used 65 vCPU-minutes."]}}